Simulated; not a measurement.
{"formula": "MgV4O8", "space_group": "C2", "property": "magnetic ground state among collinear orders", "method": {"name": "r²SCAN+U (U = 1 eV on V)", "program": "dft", "known_error": "On oxides and halides with a U in our tests, it told rightly whether a magnet has a net moment or is an antiferromagnet in 158 of 184, missed measured ordered moments by 0.3 μB on average, and gave an order to 10 of 11 that really have none. Its competing phases and elements may have used one too. Put on one zero, their energies agreed within 0.13 meV per atom in nine of ten, but about one magnetic run in fifty ended in another state."}, "notes": ["The moments are spins alone, and a site's is that within a sphere whose radius is about 0.4 of its atom's shortest bond.", "A label such as V1 counts that element's sites, in the structure's order.", "The crystal's structure is within 0.1 Å of space group Imm2.", "In our tests on oxides, the gap in r²SCAN with a U missed measured ones by 0.5 eV on average, and was about as often too wide as too narrow."], "caution": "Some of these results are doubtful; see the notes after them.", "structure": {"cell": {"a": 8.502, "b": 7.995, "c": 5.974, "beta": 134.23}, "sites": [["Mg", "2a", 0, 0, 0], ["V", "4c", 0.0001, 0.3904, 0.7513], ["V", "4c", 0.2424, 0.1174, 0.7447], ["O", "4c", 0.0023, 0.1365, 0.7278], ["O", "4c", 0.0034, 0.6107, 0.2258], ["O", "4c", 0.2076, 0.3811, 0.2069], ["O", "4c", 0.222, 0.369, 0.7202]], "relaxed_in": "r²SCAN+U (U = 1 eV on V)", "starting_structure": "a calculated one from the Materials Project"}, "values": {"magnetic_order": "antiferromagnetic", "kind_of_order_is_decided_in_this_method": true, "net_moment_μB_per_formula_unit": 0.0, "site_moments_μB": {"V1": [0.86, -0.86], "V2": [1.39, -1.39], "O2": [0.08, -0.08]}, "list_of_orders": [{"order": "the ground state's order (spins opposed in none of the V1–V2 pairs at 2.82 Å, all of the V2–V2 pairs at 2.97 Å, all of the V1–V1 pairs at 3.03 Å and half of the V1–V2 pairs at 3.04 Å)", "energy_meV_per_magnetic_atom": -6.2}, {"order": "spins opposed in none of the V1–V2 pairs at 2.82 Å, none of the V2–V2 pairs at 2.97 Å, all of the V1–V1 pairs at 3.03 Å and half of the V1–V2 pairs at 3.04 Å", "energy_meV_per_magnetic_atom": -2.6}, {"order": "spins opposed in none of the V1–V2 pairs at 2.82 Å, all of the V2–V2 pairs at 2.97 Å, none of the V1–V1 pairs at 3.03 Å and half of the V1–V2 pairs at 3.04 Å", "energy_meV_per_magnetic_atom": -2.5}, {"order": "parallel spins", "energy_meV_per_magnetic_atom": 0}, {"order": "spins opposed in all of the V1–V2 pairs at 2.82 Å, all of the V2–V2 pairs at 2.97 Å, all of the V1–V1 pairs at 3.03 Å and half of the V1–V2 pairs at 3.04 Å", "energy_meV_per_magnetic_atom": 34}]}, "ground_state": {"method": "r²SCAN+U", "program": "dft", "energy_above_hull_meV_per_atom": 83}, "notes_on_the_results": {"notes": ["By their coarse meshes of k-points, the list's energies can be several meV off.", "The crystal's relaxation began in space group P1 with 13 atoms in the primitive cell, and ended within 0.03 Å of the higher symmetry of space group C2.", "Another structure of this formula, one from the Materials Project in space group C2/m, lies 16 meV per atom below the crystal.", "Spins are parallel out to 2.82 Å, and opposed in all of the V2–V2 pairs at 2.95 Å and in none of the V1–V1 pairs at 2.97 Å. The spins form (001) layers 2.2 Å apart, two up and two down.", "This is the lowest state found from 16 collinear starts. The list's distances and energies, per V, are from rougher runs with fewer k-points, on the structure relaxed from parallel spins. With the two compared states relaxed and with the full k-points, this state lies 8.7 meV per V below parallel spins. The list leaves out further states, from +2.5 up.", "The electrons with a U may settle in several states, and this is the lowest that a search found in this cell."]}}